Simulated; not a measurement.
{"formula": "MgCd2Se2S", "space_group": "Cmc2_1", "property": "point defect", "of": {"defect": "Cd vacancy"}, "method": {"name": "r²SCAN+rVV10 supercell at one k-point, searched from several starting structures in PBEsol, corrected for its size, and set against HSE06's band edges", "program": "VASP 6.6.1, with our DFT code for the band edges and the permittivity, and pydefect 0.10.1 for the correction", "known_error": "This sort of defect wasn't checked systematically, but donors' levels deeper than 0.1 eV were 0.4 eV from measured ones on average, and anion vacancies' 0.6 eV, and localised holes were up to 0.8 eV too deep; formation energies were 0.5 eV off for Schottky and Frenkel pairs, nearly all in halides, and a like calculation of neutral oxygen vacancies was 0.8 eV off."}, "notes": ["Charges from +4 to −2 were calculated, in a supercell of 48 atoms whose images lie 10.0 Å apart. There, at one mean-value k-point, away from Γ, VASP relaxed 51 defect structures with PBEsol, and then, with r²SCAN+rVV10, the best at each charge that the defect held. A relaxation stops, often at its first step in the second functional, once it is predicted to gain under 4 meV more in the first or 8 meV in the second, and that gain is counted. One that runs out of steps may have up to 50 meV left. The size correction (after Kumagai and Oba) uses a static permittivity of 8.1 to 8.7 by axis.", "The remaining notes are on the crystal's structure and ground state.", "The gap in r²SCAN+rVV10 is typically 20 to 30% too narrow, by our tests."], "caution": "Some of these results are doubtful; see the notes after them.", "structure": {"cell": {"a": 12.679, "b": 7.286, "c": 6.844}, "sites": [["Mg", "4a", 0, 0.153, 0], ["Cd", "8b", 0.1608, 0.3266, 0.4818], ["Se", "8b", 0.1607, 0.327, 0.869], ["S", "4a", 0, 0.1538, 0.3571]], "relaxed_in": "r²SCAN+rVV10", "starting_structure": "a calculated one from the Alexandria database"}, "values": {"host_band_gap_eV": 2.46, "stable_charges": [2, -1, -2], "transition_levels": [{"charges": "+2/-1", "above_valence_band_eV": null, "below_conduction_band_eV": null}, {"charges": "-1/-2", "above_valence_band_eV": 1.44, "below_conduction_band_eV": 1.02, "kind": "hole localised at the defect"}], "formation_energy_with_fermi_level_at_valence_band_top_eV": {"+4": 2.06, "+3": 1.34, "+2": 1.09, "+1": 2.11, "0": 2.58, "-1": 3.13, "-2": 4.58}, "formation_energy_with_fermi_level_in_mid_gap_eV": 1.9, "growth_for_these_energies": {"favours_the_defect": "most", "chemical_potentials_from_elements_at_0_K_eV": {"Cd": -1.45}, "in_equilibrium_with": ["the phases into which the crystal would decompose, in its place", "elemental Se", "solid CdSe from the Materials Project"]}, "opposite_growth": {"chemical_potentials_from_elements_at_0_K_eV": {"Cd": 0.0}, "in_equilibrium_with": ["the phases into which the crystal would decompose, in its place", "elemental Cd"], "adds_to_formation_energy_eV": 1.45}, "unpaired_electrons": {"+2": 0, "-1": 1, "-2": 0}, "capture_of_a_carrier": {"charge_before": -1, "captures": "electron", "zero_phonon_line_eV": 1.02, "relaxation_energy_eV": 0.47, "mean_phonon_energy_meV": 20, "huang_rhys_factor": 23.2, "classical_barrier_to_nonradiative_capture_eV": 0.16, "emission_peak_if_radiative_eV": 0.55, "emission_width_at_300_K_eV": 0.38}}, "ground_state": {"method": "r²SCAN+rVV10", "program": "our DFT code", "energy_above_hull_meV_per_atom": 42, "magnetic_order": "none"}, "notes_on_the_results": {"notes": ["Aligned by the mean electrostatic potential, HSE06's valence-band top lies 0.32 eV below r²SCAN+rVV10's, and its conduction-band bottom 0.19 eV above r²SCAN+rVV10's, whose gap is 1.95 eV with the supercell's settings. Unless it is said below, a deep level stays put while those edges move, so its depth changes by that edge's shift.", "The level (+2/−1) isn't settled, since if the localised hole comes out too deep, it comes out too near the valence band. The crossing (+2/−2) doesn't depend on that, and lies 0.87 eV above the valence-band top. At the level (−1/−2) the hole is localised on a single Se (one with 2 Cd and 1 Mg neighbours). Its energy is taken from the orbital that it empties, in the distorted cell with that orbital filled, since r²SCAN would spread it out, and moves with the valence-band top from r²SCAN to HSE06.", "At a charge of −2, its nearest S (at first 2.54 Å away) moves about 0.05 Å inwards, and its 3 nearest Se (at first 2.64 Å away) move about 0.25 Å inwards. At a charge of +2, one Se atom nearby moves 3.3 Å, into the empty site, and then has 2 Se at 2.52 to 2.56 Å and 1 S at 2.54 Å. At a charge of −1 the defect has the localised hole. 73% of its orbital is on one Se, with 6% on another Se nearby. The first Se's bond to Mg, of 2.51 Å, lengthens by 0.08 Å, and its 2 bonds to Cd, of 2.59 Å, lengthen by 0.10 Å. The Se moves 0.44 Å relative to those neighbours.", "At a charge of 0 it or the atoms near it can rearrange, but the best such structure that was found misses being stable by 0.12 eV where it comes nearest: one Se atom nearby moves 1.3 Å towards the site, and then has 1 Se at 2.43 Å, 1 Mg at 2.72 Å and 1 Cd at 2.76 Å.", "These energies put the crystal 42 meV per atom above its competing phases of other formulas, so it is taken as level with them, which narrows the chemical potentials' range or fixes them.", "At a charge of −1 the defect can capture an electron from the conduction-band bottom, which frees 1.02 eV. The atoms then move, by 6.0 amu^½ Å in mass-weighted distance, and give 0.47 eV to phonons, so the emission peaks at 0.55 eV. Of that relaxation, 0.09 eV is the correction for the cell's size, mostly for the ions' polarisation beyond it. The motion and its forces are only those within the cell. By the forces that set off that motion, the phonons' mean energy is 20 meV, and so the Huang–Rhys factor is 23. That makes the band 0.23 eV wide at half its height in the cold, and 0.38 eV at 300 K. The two states' parabolas cross 0.16 eV up, which is the classical barrier to capture without light. Any error in HSE06's gap passes into these energies. Stiff modes rule the phonons' mean energy, so the Huang–Rhys factor is a lower bound. In our tests in GaN, this method's emission peaks were 0.15 to 0.9 eV too low.", "At a charge of 0 at least one starting structure didn't settle, or rearranged the whole cell, and is left out. At a charge of 0 or above, the vacancy's holes can bond the anions around it in many ways. So further starting structures brought those anions together, or moved one towards the empty site. The most promising new structures, if any, were also relaxed in r²SCAN+rVV10, and count where it finds them clearly lower. A still lower one isn't ruled out.", "These numbers aren't settled, and are only for information. Counted from the valence-band top, the runs put the level (+2/−1) at 0.68 eV.", "With the Fermi level less than 0.18 eV below the conduction-band bottom its energy is below zero, so it would form until it had pushed the Fermi level back.", "The size correction reaches 2.6 eV, so the energy at a charge of +4 is less sure. At a charge of +2 it has in effect become Se on Cd's site beside a vacancy of Se. No barrier to that change was calculated, so a plain vacancy may persist, with other levels. Only the nearest neighbours are listed, so longer bonds may be left out. HSE06 often makes so wide a gap too narrow, by a few tenths of an eV or, in the widest, by over 2 eV, so levels may lie further from one edge or both than is given, and one just inside the true gap may be missed. The edges' error also passes into the formation energies of charged states, and of those with a shallow or localised carrier."]}, "run_times": {"this_property": ["Our DFT code, r²SCAN single point, 2 runs (12 atoms): 14 s (36 k-points) and 30 s (120 k-points) on 4 vCPUs (AMD EPYC).", "Our DFT code, r²SCAN single point with band energies, 2 runs (12 atoms, 36 k-points): 13 s (bands at 4 k-points) and 38 s (bands at 55 k-points) on 4 vCPUs (AMD EPYC).", "Our DFT code, HSE06 single point with band energies (12 atoms, 36 k-points, bands at 1 k-point): 86 s on 16 vCPUs (AMD EPYC).", "Our DFT code, r²SCAN single point with band energies (12 atoms, 64 k-points, bands at 4 k-points): 12 s on 4 vCPUs (AMD EPYC 9R45).", "Our DFT code, r²SCAN DFPT Γ-point phonons, permittivity and Born charges with their ground state (12 atoms, 60 k-points, 5×5×5 k-mesh for the density and further k-points of its own for the field's response): 7.2 min on 4 vCPUs (Intel Xeon 6975P-C).", "pydefect, finite-size charge corrections, 51 runs: 2 to 4 s each on 4 vCPUs, summing to 2.1 min.", "Its runs, timed or not, include those on the perfect crystal, and any on an element, but not those behind its hull of competing phases."]}}